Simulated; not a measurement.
{"formula": "CuI", "space_group": "F-43m", "property": "relaxed structure and ground state", "method": {"name": "r²SCANh", "program": "dft", "in_general": "The crystal is relaxed with density functional theory in a plane-wave PAW code, using r²SCANh, a hybrid of r²SCAN with a tenth of exact exchange, with spin. DFT starts from a learned potential's guess (PET-MAD or PET-OMat) where that lies near the starting structure, and from the starting structure too where the guess goes far. A few collinear magnetic orders are tried wherever a moment survives, and the relaxation keeps the starting symmetry unless such an order lowers it. All this is at 0 K, for perfectly ordered crystals, without zero-point energy, spin–orbit coupling, a Hubbard U or long-range dispersion forces. Here r²SCAN relaxes each crystal first and searches its magnetic orders. r²SCANh then relaxes it again on a coarser k-mesh, and its energy is corrected to the usual mesh by the change that r²SCAN shows between the two. That leaves an error of about 2 meV per atom in an insulator, and up to 20 in a metal. Where both functionals give a crystal no moments and a gap of over 0.15 eV, and r²SCAN shows that the coarser mesh displaces its structure, that is corrected in the same way.", "caveats": ["Spin–orbit coupling, which is left out, may narrow this gap. In our tests on 207 iodides, pooled over methods from PBE and r²SCAN to hybrids and G₀W₀, it took 0.2 eV off the gap in the median, and up to 0.5."]}, "structure": {"cell": {"a": 6.04}, "sites": [["Cu", "4a", 0, 0, 0], ["I", "4c", 0.25, 0.25, 0.25]], "relaxed_in": "r²SCANh", "starting_structure": "a measured one from the Crystallography Open Database", "before_relaxation": {"space_group": "F-43m", "cell": {"a": 6.054}, "sites": [["Cu", "4a", 0, 0, 0], ["I", "4c", 0.25, 0.25, 0.25]]}}, "values": {"volume_Å3_per_atom": 27.54, "density_g_per_cm3": 5.74, "formation_energy_eV_per_atom": -0.296, "band_gap_eV": 2.45, "least_direct_gap_eV": 2.45, "magnetic_order": "none"}, "measured": ["Measured at an unlisted temperature: a = 6.054 Å (Hull and Keen, Physical Review B, 1994; COD 9013920). The relaxed volume is 0.7% smaller."], "notes_on_the_results": {"notes": ["Relaxed CuI: space group F-43m, 2 atoms in the primitive cell, 27.54 Å³ per atom, 5.74 g/cm³", "Neighbours: Cu has 4 I at 2.62 Å [CuI₄ tetrahedron]. I has 4 Cu at 2.62 Å.", "Formation energy: −0.296 eV per atom, from fcc Cu (space group Fm-3m) and solid I₂ (space group Cmce).", "Magnetism: no moments.", "r²SCAN had relaxed the crystal to 27.31 Å³ per atom.", "Band gap (r²SCANh): 2.45 eV, direct, at Γ. Spin–orbit coupling, which is left out, may narrow this gap. In our tests on 207 iodides, pooled over methods from PBE and r²SCAN to hybrids and G₀W₀, it took 0.2 eV off the gap in the median, and up to 0.5. On this structure r²SCAN's gap is 1.64 eV, and direct."]}, "run_times": {"this_calculation": ["r²SCAN single point, 4 runs (2 atoms): from 1 s (5×5×5 k-mesh) to 4 s (6×6×6 k-mesh, spin-polarised) on 4 vCPUs, summing to 9 s.", "r²SCAN relaxation (2 atoms, 6×6×6 k-mesh, 3 steps): 5 s on 4 vCPUs (Intel Xeon 6975P-C).", "r²SCANh relaxation (2 atoms, 5×5×5 k-mesh, 3 steps): 23 s on 16 vCPUs (Intel Xeon).", "r²SCAN single point with band energies, 2 runs (2 atoms, 6×6×6 k-mesh): 2 s (bands at 45 k-points) and 2 s (bands at 2 k-points) on 4 vCPUs (Intel Xeon).", "r²SCANh single point (2 atoms, 6×6×6 k-mesh): 12 s on 16 vCPUs (Intel Xeon).", "Together these used 11 vCPU-minutes."]}}